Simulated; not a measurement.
{"guest": "Rh", "face": "IrSi(011)", "about": "Rh in place of Si, from the face inwards. That bears on whether it gathers at the face of a growing film of IrSi, or is buried in it. The face was cut from the crystal with a = 5.56, b = 3.29, c = 6.27 Å, with Si outermost.", "method": "Plane-wave PAW DFT in VASP 6.6.1, with its usual datasets at 450 eV. rev-vdW-DF2 made the structures, from the proposals of the learned potential PET-MAD. RPBE, BEEF-vdW and r²SCAN+rVV10 are single points on those, with all lengths scaled to each one's own lattice. The face is an ideal one, in a small cell with no other defect, and energies are electronic unless they say otherwise. The slab is Ir32Si32, 10.3 Å thick with its lowest 20 atoms held, in a cell of 0.79 nm² by 24.1 Å. Its k-mesh is 3×3 for structures and 4×4 shifted for energies, which are extrapolated from a Gaussian smearing of 0.2 eV, and have a dipole correction. The slab's runs have no spin, and each state was tested for a magnet from one start in rev-vdW-DF2. Against rev-vdW-DF2's, lengths are +0.6% in RPBE, +0.3% in BEEF-vdW, -0.5% in r²SCAN+rVV10. The guest is counted from solid Rh, and the atom that it replaces from solid Si, which needn't be in equilibrium with this compound.", "search": "One Si atom was replaced in each of 4 of its planes. At each site, PET-MAD relaxed 32 starts up to 1.5 Å off the site, and DFT the lowest one or two that stayed within 2.4 Å of it and left the other atoms on theirs. Any structure in which whole planes of the film had slid was set aside, even if lower, since these values are for the unfaulted film. The guest may be lower between the atoms, on top of the face, or where a neighbour has filled the site, none of which is sought here, and nor is any barrier.", "known_errors": ["Our check against measurements, mostly quoted ones, had only lone atoms in pure metals, with no halogen and only two on a lattice site. It added the interstitials' zero-point energies. For the deepest H's energy against the enthalpy of solution in the bulk, in 14 cases (H), rev-vdW-DF2 was off by a mean 0.11 eV (24% of their mean size), and by 21% in the changes between them, which met our mark. The first figure is 42% in RPBE, 52% in BEEF-vdW and 23% in r²SCAN+rVV10. For the face's state against the deepest, beside the enthalpy of segregation, in 15 cases (C, S, Si and H), rev-vdW-DF2 was off by a mean 0.29 eV (23% of their mean size), and by 56% in the changes between them, which missed our mark. The first figure is 25% in RPBE, 25% in BEEF-vdW and 30% in r²SCAN+rVV10. Those on a lattice site were off by 0.70 eV (50%) and 0.75 eV (79%), against measurements that we had marked beforehand as weak.", "In random samples, the differences between a case's states and tops moved by a mean 0.01 eV (1% of their mean size) and at most 0.10 eV, in 174 cases, with two more k-points each way in rev-vdW-DF2. Lone atoms' formation energies then moved by a mean 0.01 eV (1% of their mean size) and at most 0.14 eV, in 171 cases. The Bader charges' grid wasn't tested.", "Our DFT code, a second code with its own datasets, differed on the energies between states and tops by a mean 0.02 eV (1% of their mean size) and at most 0.14 eV, in 122 cases, and in r²SCAN+rVV10 by a mean 0.02 eV (1% of their mean size) and at most 0.15 eV, in 122 cases. It didn't repeat the formation energies.", "On lattice sites, a larger slab moved those differences in rev-vdW-DF2 by a mean 0.11 eV (13% of their mean size) and at most 0.53 eV, in 18 cases, and the formation energies by a mean 0.09 eV (5% of their mean size) and at most 0.59 eV, in 20 cases.", "Between the atoms, a larger slab moved those differences in rev-vdW-DF2 by a mean 0.08 eV (4% of their mean size) and at most 0.37 eV, in 9 cases, and the formation energies by a mean 0.05 eV (4% of their mean size) and at most 0.20 eV, in 9 cases.", "With three times the starts, on the same potential, 1 of 119 states and 1 of 15 tops were new or over 0.05 eV lower."], "sites": [{"site_under_the_outermost_atoms_Å": 0.0, "the_guest_lies": "in the site", "formation_energy_eV": {"rev-vdW-DF2": 2.26, "RPBE": 2.06, "BEEF-vdW": 1.99, "r²SCAN+rVV10": 2.34, "range": "0.35 eV, 16% of their mean size", "signs": "agree"}, "energy_over_that_at_4.5_Å_eV": {"rev-vdW-DF2": -0.71, "RPBE": -0.84, "BEEF-vdW": -1.03, "r²SCAN+rVV10": -0.85, "range": "0.32 eV, 37% of their mean size", "signs": "agree"}, "in_rev-vdW-DF2": {"move_off_the_site_Å": 0.45, "height_over_the_clean_face's_outermost_atoms_Å": 0.34, "nearest_neighbours_Å": {"Si": [2.47], "Ir": [2.55, 2.59, 2.63, 2.66]}, "bader_charge_e": -0.1, "largest_move_of_a_film_atom_Å": 0.25, "it_and_its_neighbours_Å": "Rh 0.00 0.00 0.34; Si -1.12 -1.30 -1.44; Ir -2.19 0.78 -0.72; Ir 1.25 -1.83 -1.00; Ir 0.04 2.41 -0.71; Ir 2.37 0.69 -0.66"}}, {"site_under_the_outermost_atoms_Å": 1.5, "the_guest_lies": "in the site", "formation_energy_eV": {"rev-vdW-DF2": 2.53, "RPBE": 2.46, "BEEF-vdW": 2.52, "r²SCAN+rVV10": 2.74, "range": "0.28 eV, 11% of their mean size", "signs": "agree"}, "energy_over_that_at_4.5_Å_eV": {"rev-vdW-DF2": -0.44, "RPBE": -0.44, "BEEF-vdW": -0.5, "r²SCAN+rVV10": -0.45, "range": "0.06 eV, 13% of their mean size", "signs": "agree"}, "in_rev-vdW-DF2": {"move_off_the_site_Å": 0.41, "height_over_the_clean_face's_outermost_atoms_Å": -1.56, "nearest_neighbours_Å": {"Si": [2.4], "Ir": [2.55, 2.55, 2.56, 2.59, 2.6, 2.78]}, "bader_charge_e": -0.14, "largest_move_of_a_film_atom_Å": 0.56, "it_and_its_neighbours_Å": "Rh 0.00 0.00 -1.56; Si -1.20 -1.45 -0.06; Ir -0.59 -0.76 -3.92; Ir 1.09 -2.05 -0.50; Ir -2.25 0.69 -0.55; Ir 2.27 0.54 -0.43; Ir -0.05 2.46 -0.72; Ir 0.75 1.74 -3.59"}}, {"site_under_the_outermost_atoms_Å": 2.7, "the_guest_lies": "in the site", "formation_energy_eV": {"rev-vdW-DF2": 3.29, "RPBE": 3.2, "BEEF-vdW": 3.24, "r²SCAN+rVV10": 3.54, "range": "0.34 eV, 10% of their mean size", "signs": "agree"}, "energy_over_that_at_4.5_Å_eV": {"rev-vdW-DF2": 0.32, "RPBE": 0.3, "BEEF-vdW": 0.22, "r²SCAN+rVV10": 0.35, "range": "0.13 eV, 44% of their mean size", "signs": "agree"}, "in_rev-vdW-DF2": {"move_off_the_site_Å": 0.19, "height_over_the_clean_face's_outermost_atoms_Å": -2.53, "nearest_neighbours_Å": {"Ir": [2.52, 2.57, 2.61, 2.61, 2.65, 2.65], "Si": [2.69, 3.0]}, "bader_charge_e": 0.05, "largest_move_of_a_film_atom_Å": 0.54, "it_and_its_neighbours_Å": "Rh 0.00 0.00 -2.53; Ir 0.79 0.78 -0.26; Ir -1.01 2.05 -3.69; Ir 0.22 -2.44 -3.43; Ir 2.30 -0.61 -3.62; Ir -0.55 -1.77 -0.64; Ir -2.25 -0.53 -3.83; Si 1.28 1.43 -4.42; Si -1.57 0.24 0.02"}}, {"site_under_the_outermost_atoms_Å": 4.5, "the_guest_lies": "in the site", "formation_energy_eV": {"rev-vdW-DF2": 2.97, "RPBE": 2.9, "BEEF-vdW": 3.02, "r²SCAN+rVV10": 3.19, "range": "0.29 eV, 10% of their mean size", "signs": "agree"}, "in_rev-vdW-DF2": {"move_off_the_site_Å": 0.56, "height_over_the_clean_face's_outermost_atoms_Å": -4.46, "nearest_neighbours_Å": {"Ir": [2.5, 2.53, 2.53, 2.59, 2.66, 2.74], "Si": [2.7, 2.98]}, "bader_charge_e": 0.01, "largest_move_of_a_film_atom_Å": 0.68, "it_and_its_neighbours_Å": "Rh 0.00 0.00 -4.46; Ir -0.61 -0.75 -6.77; Ir -2.23 0.58 -3.42; Ir 1.07 -2.03 -3.39; Ir -0.17 2.44 -3.59; Ir 2.32 0.54 -3.27; Si -1.24 -1.47 -2.57; Ir 0.74 1.75 -6.43; Si -2.75 -0.33 -5.54"}}], "doubts": ["Some of these results are doubtful; see the notes after them."], "notes_on_the_results": {"doubts": ["The state at 1.5 Å has a whole plane of the film shifted sideways by 0.3 Å, so its energy may depend on the slab's size.", "The state at 2.7 Å has a whole plane of the film shifted sideways by 0.4 Å, so its energy may depend on the slab's size.", "The state at 4.5 Å has a whole plane of the film shifted sideways by 0.5 Å, so its energy may depend on the slab's size."]}, "run_times": ["rev-vdW-DF2 single points on a crystal at several volumes in VASP, 3 runs (1 to 8 atoms): 361 to 931 s each on 16 vCPUs (AMD EPYC).", "RPBE single points on a crystal at several volumes in VASP, 3 runs (1 to 8 atoms): 23 to 225 s each on 16 vCPUs (AMD EPYC, Intel Xeon).", "BEEF-vdW single points on a crystal at several volumes in VASP, 3 runs (1 to 8 atoms): 242 to 875 s each on 16 vCPUs (AMD EPYC, Intel Xeon).", "r²SCAN+rVV10 single points on a crystal at several volumes in VASP, 3 runs (1 to 8 atoms): 82 to 589 s each on 16 vCPUs (AMD EPYC).", "a search with the learned potential PET-MAD, 5 runs (64 atoms): 38 to 99 s each on 16 vCPUs (AMD EPYC, Intel Xeon).", "rev-vdW-DF2 relaxation of a slab in VASP, with the learned potential PET-MAD choosing the steps, 7 runs (64 atoms): 553 to 1,583 s each on 16 vCPUs (AMD EPYC, Intel Xeon).", "rev-vdW-DF2 single point on a slab in VASP, with Bader's charges by critic2, 6 runs (64 atoms): 323 to 819 s each on 16 vCPUs (AMD EPYC, Intel Xeon).", "RPBE, BEEF-vdW and r²SCAN+rVV10 single points on a slab in VASP, 5 runs (64 atoms): 1,729 to 3,450 s each on 16 vCPUs (AMD EPYC, Intel Xeon).", "rev-vdW-DF2 test for spin in VASP, 5 runs (64 atoms): 1,241 to 7,199 s each on 16 vCPUs (AMD EPYC)."]}